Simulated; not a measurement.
{"formula": "Sc5Pt2Au2", "space_group": "Cmce", "property": "Bader charges", "method": {"name": "r²SCAN, with Bader's analysis of the density", "program": "our DFT code", "known_error": "In our tests on over 100 crystals, our DFT code's and VASP's mean charges of an element differed by 0.01 e in the median, and by about 0.3 e at most, in perchlorates, where our DFT code's match a calculation with all the electrons."}, "notes": ["Sites are numbered by element in the order of the structure's list, and are given only where an element's atoms differ by 0.05 e or more.", "A Bader charge is not an oxidation state: in a salt it's usually smaller, and in an alloy it also counts how the atoms share the space.", "Our own script averages the atoms' charges, and gives any maximum of the density on a bond between two like atoms of a non-metal or metalloid to those atoms.", "Electrons between the atoms, as in an electride, count as an atom's unless the density has a maximum there.", "The values leave out spin–orbit coupling."], "caution": "The crystal's structure or ground state is in some doubt; see the notes after the results.", "structure": {"cell": {"a": 15.085, "b": 6.875, "c": 6.98}, "sites": [["Sc", "4a", 0, 0, 0], ["Sc", "16g", 0.1354, 0.1748, 0.3274], ["Pt", "8f", 0, 0.1351, 0.6379], ["Au", "8d", 0.2122, 0, 0]], "relaxed_in": "r²SCAN", "starting_structure": "a calculated one from the Alexandria database"}, "values": {"mean_charges_e": {"Sc": 1.61, "Pt": -2.12, "Au": -1.92}, "charges_of_unlike_sites_e": {"Sc1": 1.55, "Sc2": 1.63}, "mean_basin_volumes_Å3": {"Sc": 11.4, "Pt": 29.4, "Au": 32.6}}, "ground_state": {"method": "r²SCAN", "program": "our DFT code", "energy_above_hull_meV_per_atom": 39, "magnetic_order": "ferromagnetic"}, "notes_on_the_results": {"notes": ["The remaining notes are on the crystal's structure and ground state.", "DFT often gives a metal weak moments that the real one lacks, so this one's may not be real."]}, "run_times": {"this_property": ["Our DFT code, r²SCAN single point with Bader charges (18 atoms, 300 k-points, spin-polarised): 1.8 min on 16 vCPUs (Intel Xeon)."]}}